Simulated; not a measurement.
{"material": "amorphous SiO₂/largely crystalline HfO₂ with an oxide layer of 50% Sr and 50% Zr", "family": "dipole layers between amorphous silica and largely crystalline hafnia", "design": {"dopant": "Zr", "codopant": "Sr", "share": 50}, "added_cations_1e14_per_cm2": {"Sr": 3.63, "Zr": 3.63}, "method": "Learned potentials made this structure. NEP89 quenched the two films, and PET-MAD relaxed them, and then, with every mass set to 25 u, melted the middle of the stack at 5000 K, held it at 3200 K for 4.5 ps, cooled it to 1400 K in 9 ps and then to 100 K, and relaxed it. r²SCAN at 500 eV (PAW, Γ point, dipole correction) then relaxed it for up to 12 steps, towards 0.12 eV/Å. Atoms tagged 0 stayed where the potentials put them, and those tagged 2 moved as one body. The undoped stacks' and crystalline oxides' values were calculated beforehand in the DFT code, with the same PAW files. A threshold shift is the vacuum step of a blank, which is the same stack with a layer of HfO₂, less this stack's.", "check_against_measurements": "This method missed its check: for six elements, differences between mean shifts were 0.32 V off, where 0.25 was allowed and predicting no change gives 0.44. That supports a large change's direction, and not its size. The other quantities are unchecked. Measured with Sr alone, in other stacks: the most negative of five caps of unknown dose (Kirsch et al., Applied Physics Letters, 2008), whose shifts were 0.25 to 0.6 V in size (Sivasubramani et al., VLSI Symposium 2007). No measured shift was compared for Zr.", "limits": "There is no silicon channel, gate metal or fixed charge, and the layer was put at the interface by hand. The potentials have no explicit long-range electrostatics. PET-MAD's energies favour large dipoles more than r²SCAN's do, so it probably exaggerates differences between layers. The slab's free faces can set its gap. The melt's height is fixed by an assumed volume for each oxide, which the added thickness mostly repeats.", "note": "This is one small glass. Its step scatters from glass to glass by 0.6 to 1.2 V, depending on the layer, so only the mean of many is a prediction. A state's shares are as the DFT code divides it among the atoms, and another division would give other shares.", "zero_of_the_shifts": "The blank only adds HfO₂ to HfO₂, which should shift nothing, yet its vacuum step lies 0.26 ± 0.05 V from that of the stack with no layer, for an unknown cause. So the zero of these shifts is unsure by about that much, and those from the blank were mostly more negative than the measured ones.", "threshold_shift_of_all_cells_V": {"mean": -0.602, "standard_error": 0.078, "cells": 128, "mean_from_the_stack_with_no_layer": -0.338}, "r2SCAN": {"vacuum_step_hafnia_less_silica_eV": 0.12, "slab_gap_eV": 4.125, "highest_filled_state_shares": {"O": 0.95, "Si": 0.0, "Hf": 0.04, "Sr": 0.0, "Zr": 0.0}, "lowest_empty_state_shares": {"O": 0.7, "Si": 0.23, "Hf": 0.0, "Sr": 0.06, "Zr": 0.01}, "threshold_shift_V": -1.036, "largest_force_left_eV_per_angstrom": 0.071, "dopants": {"Sr": {"effective_coordination_number": 4.66, "oxygen_bond_angstrom": 2.46, "share_of_its_oxygens_on_Si": 0.62, "share_of_its_oxygens_on_Hf": 0.48}, "Zr": {"effective_coordination_number": 5.43, "oxygen_bond_angstrom": 2.08, "share_of_its_oxygens_on_Si": 0.36, "share_of_its_oxygens_on_Hf": 0.64}}, "Si_O_Si_bridges": 42, "oxygens_on_one_Si": 12, "O_O_bonds": 0}, "structure_from_the_learned_potentials": {"cell_angstrom": [10.5, 10.5, 30.0], "elements": "O O O O O O O O O O Si O O Si O Si O Si Si Si O O Si O Si Si O O O O O O O O O Si Si Si Si O O O O Si Si Si Si O O O O O O Si O Si Si Si O Si Si O O O Si O O O O O O O O O Hf O O Hf O O O O Hf Hf O Hf Hf O O O O O O O Hf Hf Hf O O O Hf O O O O Hf O O O O O Hf Hf O O O O Hf O O O Hf Hf O O Hf Hf O O O Hf O Hf O O Hf Hf O Hf O Hf O O O O O Sr O Zr O O O O O Zr Sr Sr O Sr O Zr O Zr O", "tags": "11111101011001100110110011000111111010000000110010101101010001010100000021221212222211112112111112211221111222121222221121212211222221111121221111111111111111111111", "positions_angstrom": [[2.503, 4.792, 16.0], [3.297, 6.31, 13.782], [9.452, 9.669, 11.178], [1.099, 0.582, 10.504], [10.096, 5.038, 11.125], [3.206, 7.396, 16.267], [4.453, 9.65, 7.12], [1.075, 0.029, 19.039], [8.537, 1.467, 6.672], [8.499, 7.144, 10.775], [4.39, 5.752, 12.7], [7.376, 3.233, 5.359], [0.946, 4.693, 7.36], [3.673, 2.681, 12.779], [5.808, 0.094, 10.925], [6.876, 3.673, 9.282], [5.668, 2.308, 6.884], [4.69, 10.482, 12.142], [1.422, 2.173, 10.712], [7.638, 4.477, 6.4], [7.558, 4.641, 10.397], [6.964, 2.14, 9.875], [7.037, 1.801, 6.144], [3.736, 7.984, 9.179], [10.404, 4.126, 12.422], [10.324, 10.252, 9.924], [4.227, 7.091, 6.772], [0.634, 2.072, 6.952], [2.06, 8.692, 7.254], [7.684, 8.506, 12.761], [4.538, 4.119, 12.798], [4.084, 6.14, 11.107], [7.225, 1.872, 14.852], [0.975, 4.876, 13.318], [10.144, 7.581, 12.821], [10.15, 5.696, 7.384], [9.024, 8.218, 11.896], [1.544, 3.213, 7.69], [5.978, 0.838, 9.531], [6.539, 0.26, 5.767], [0.088, 8.867, 9.086], [5.784, 6.479, 8.749], [7.687, 3.846, 7.898], [4.573, 2.698, 8.009], [6.171, 8.073, 12.487], [4.855, 7.097, 9.978], [0.469, 8.68, 7.504], [9.09, 5.178, 6.259], [5.841, 7.976, 10.891], [5.279, 3.87, 8.924], [5.31, 9.296, 13.127], [10.352, 9.984, 6.728], [2.83, 2.572, 11.403], [6.439, 0.88, 15.834], [9.738, 0.863, 8.859], [2.604, 6.223, 15.338], [5.798, 6.813, 7.142], [8.889, 5.664, 10.322], [4.536, 1.378, 8.965], [9.944, 0.983, 7.258], [3.575, 8.362, 7.59], [5.757, 6.587, 13.075], [6.461, 5.6, 6.313], [0.866, 5.006, 18.762], [6.073, 9.755, 6.983], [4.893, 1.558, 12.696], [9.519, 5.755, 8.877], [6.605, 8.215, 6.831], [3.15, 3.108, 7.349], [6.627, 10.364, 8.399], [1.504, 2.949, 9.277], [10.481, 7.232, 6.987], [4.741, 1.36, 22.824], [3.051, 8.056, 20.424], [1.239, 8.082, 24.214], [1.236, 9.336, 22.63], [10.065, 9.129, 16.564], [6.488, 5.497, 23.113], [2.834, 10.074, 17.259], [1.241, 6.61, 22.826], [6.487, 4.122, 24.584], [8.235, 9.338, 22.631], [9.988, 5.499, 23.114], [4.74, 2.83, 24.215], [1.862, 9.83, 14.925], [1.171, 4.011, 20.542], [8.225, 3.886, 20.52], [10.011, 5.309, 20.974], [8.238, 6.613, 22.823], [8.357, 5.235, 18.907], [10.226, 4.62, 16.101], [1.242, 4.084, 22.634], [6.363, 8.022, 20.228], [6.536, 10.481, 20.988], [1.3, 9.078, 20.434], [2.967, 0.987, 18.836], [1.453, 8.668, 16.689], [2.99, 1.682, 24.641], [2.988, 4.123, 24.592], [0.239, 2.672, 11.737], [6.671, 6.421, 19.017], [9.984, 1.684, 24.641], [2.99, 6.934, 24.641], [6.584, 5.316, 20.984], [8.564, 7.831, 18.714], [8.25, 8.379, 16.668], [6.489, 2.804, 20.794], [6.488, 9.374, 24.589], [8.239, 1.365, 22.815], [4.739, 6.612, 22.822], [2.982, 0.097, 20.89], [9.986, 0.248, 23.114], [4.843, 4.071, 20.422], [6.487, 6.931, 24.64], [9.988, 6.933, 24.64], [4.744, 9.337, 22.629], [4.736, 4.085, 22.632], [2.988, 0.248, 23.114], [10.054, 7.96, 20.766], [1.704, 2.57, 19.321], [1.238, 1.36, 22.83], [4.662, 9.143, 20.578], [4.74, 8.082, 24.213], [3.21, 10.101, 11.87], [2.989, 9.375, 24.582], [8.238, 2.832, 24.21], [9.923, 1.322, 19.221], [4.455, 2.325, 19.424], [8.238, 4.09, 22.628], [6.493, 1.681, 24.638], [8.238, 8.082, 24.215], [9.987, 4.125, 24.585], [6.491, 0.245, 23.113], [2.996, 4.839, 20.955], [6.53, 7.298, 17.263], [10.079, 6.577, 19.292], [8.292, 9.182, 20.455], [8.259, 0.013, 18.966], [1.238, 2.833, 24.218], [4.834, 10.28, 18.923], [2.989, 5.495, 23.118], [9.983, 9.375, 24.586], [1.023, 7.831, 18.586], [5.18, 5.16, 18.817], [10.285, 2.249, 17.44], [2.626, 2.121, 17.02], [1.879, 8.468, 12.96], [8.569, 6.942, 15.371], [10.001, 5.849, 14.565], [9.042, 4.168, 13.344], [7.091, 9.876, 16.0], [4.878, 0.53, 15.415], [9.982, 2.756, 20.682], [1.128, 7.001, 15.163], [1.223, 3.683, 17.222], [8.213, 3.355, 16.74], [7.256, 2.608, 12.674], [9.904, 10.492, 20.988], [4.909, 8.88, 16.765], [8.132, 2.516, 19.006], [6.403, 1.329, 19.342], [6.375, 1.604, 17.282], [2.932, 0.903, 15.476], [2.8, 2.357, 14.06]]}, "structure_after_r2SCAN": {"cell_angstrom": [10.5, 10.5, 30.0], "elements": "O O O O O O O O O O Si O O Si O Si O Si Si Si O O Si O Si Si O O O O O O O O O Si Si Si Si O O O O Si Si Si Si O O O O O O Si O Si Si Si O Si Si O O O Si O O O O O O O O O Hf O O Hf O O O O Hf Hf O Hf Hf O O O O O O O Hf Hf Hf O O O Hf O O O O Hf O O O O O Hf Hf O O O O Hf O O O Hf Hf O O Hf Hf O O O Hf O Hf O O Hf Hf O Hf O Hf O O O O O Sr O Zr O O O O O Zr Sr Sr O Sr O Zr O Zr O", "tags": "11111101011001100110110011000111111010000000110010101101010001010100000021221212222211112112111112211221111222121222221121212211222221111121221111111111111111111111", "positions_angstrom": [[2.916, 4.92, 15.954], [3.501, 6.403, 13.723], [9.508, 9.684, 11.184], [1.147, 0.592, 10.476], [10.085, 4.934, 11.101], [3.565, 7.536, 16.196], [4.453, 9.65, 7.12], [1.591, 0.196, 19.029], [8.537, 1.467, 6.672], [8.581, 7.133, 10.823], [4.521, 5.771, 12.639], [7.376, 3.233, 5.359], [0.946, 4.693, 7.36], [3.786, 2.713, 12.732], [5.857, 0.072, 10.907], [6.876, 3.673, 9.282], [5.668, 2.308, 6.884], [4.775, 10.515, 12.142], [1.504, 2.177, 10.722], [7.638, 4.477, 6.4], [7.55, 4.662, 10.389], [6.965, 2.143, 9.858], [7.037, 1.801, 6.144], [3.736, 7.984, 9.179], [10.554, 4.157, 12.441], [10.356, 10.265, 9.924], [4.227, 7.091, 6.772], [0.634, 2.072, 6.952], [2.06, 8.692, 7.254], [7.758, 8.537, 12.749], [4.676, 4.141, 12.732], [4.155, 6.143, 11.068], [7.595, 1.972, 14.797], [1.184, 4.982, 13.183], [10.271, 7.635, 12.819], [10.15, 5.696, 7.384], [9.117, 8.235, 11.918], [1.544, 3.213, 7.69], [5.978, 0.838, 9.531], [6.539, 0.26, 5.767], [0.088, 8.867, 9.086], [5.784, 6.479, 8.749], [7.687, 3.846, 7.898], [4.573, 2.698, 8.009], [6.258, 8.087, 12.434], [4.883, 7.124, 9.965], [0.469, 8.68, 7.504], [9.09, 5.178, 6.259], [5.894, 8.008, 10.843], [5.279, 3.87, 8.924], [5.356, 9.278, 13.09], [10.352, 9.984, 6.728], [2.945, 2.59, 11.35], [6.842, 0.989, 15.811], [9.738, 0.863, 8.859], [2.924, 6.358, 15.308], [5.798, 6.813, 7.142], [8.914, 5.652, 10.333], [4.536, 1.378, 8.965], [9.944, 0.983, 7.258], [3.575, 8.362, 7.59], [5.928, 6.56, 12.963], [6.461, 5.6, 6.313], [1.357, 5.16, 18.726], [6.073, 9.755, 6.983], [5.017, 1.593, 12.676], [9.519, 5.755, 8.877], [6.605, 8.215, 6.831], [3.15, 3.108, 7.349], [6.627, 10.364, 8.399], [1.504, 2.949, 9.277], [10.481, 7.232, 6.987], [5.28, 1.528, 22.799], [3.571, 8.234, 20.368], [1.778, 8.249, 24.189], [1.775, 9.503, 22.606], [10.478, 9.254, 16.542], [7.027, 5.665, 23.088], [3.271, 10.22, 17.224], [1.78, 6.778, 22.801], [7.026, 4.29, 24.559], [8.774, 9.505, 22.606], [10.527, 5.666, 23.089], [5.28, 2.998, 24.19], [2.238, 9.948, 14.916], [1.706, 4.188, 20.515], [8.752, 4.034, 20.496], [10.548, 5.474, 20.953], [8.777, 6.781, 22.798], [8.878, 5.387, 18.892], [10.673, 4.714, 16.088], [1.781, 4.252, 22.609], [6.88, 8.177, 20.249], [7.056, 10.648, 20.955], [1.814, 9.245, 20.425], [3.484, 1.146, 18.816], [1.864, 8.824, 16.691], [3.529, 1.85, 24.616], [3.527, 4.291, 24.567], [0.383, 2.674, 11.805], [7.186, 6.56, 19.039], [10.523, 1.852, 24.616], [3.53, 7.102, 24.616], [7.115, 5.475, 20.961], [9.045, 7.968, 18.716], [8.661, 8.525, 16.695], [7.02, 2.955, 20.772], [7.027, 9.542, 24.564], [8.778, 1.533, 22.79], [5.278, 6.78, 22.797], [3.51, 0.262, 20.862], [10.525, 0.415, 23.089], [5.371, 4.213, 20.409], [7.026, 7.099, 24.616], [10.528, 7.101, 24.615], [5.284, 9.504, 22.604], [5.275, 4.253, 22.608], [3.527, 0.416, 23.089], [10.571, 8.122, 20.751], [2.242, 2.748, 19.289], [1.777, 1.528, 22.806], [5.185, 9.31, 20.558], [5.279, 8.249, 24.188], [3.277, 10.216, 11.871], [3.528, 9.542, 24.558], [8.778, 2.999, 24.185], [10.417, 1.46, 19.221], [4.974, 2.469, 19.422], [8.778, 4.257, 22.603], [7.032, 1.848, 24.613], [8.777, 8.25, 24.19], [10.526, 4.293, 24.56], [7.03, 0.413, 23.088], [3.53, 5.002, 20.92], [6.957, 7.476, 17.31], [10.579, 6.73, 19.28], [8.796, 9.331, 20.445], [8.769, 0.144, 18.937], [1.778, 3.001, 24.193], [5.337, 10.424, 18.878], [3.528, 5.663, 23.093], [10.523, 9.543, 24.561], [1.506, 7.994, 18.565], [5.736, 5.259, 18.787], [10.802, 2.344, 17.406], [3.148, 2.272, 16.992], [1.986, 8.596, 12.992], [8.949, 7.047, 15.437], [10.317, 5.927, 14.589], [9.262, 4.243, 13.45], [7.498, 9.992, 15.973], [5.284, 0.653, 15.383], [10.513, 2.923, 20.642], [1.443, 7.107, 15.144], [1.709, 3.793, 17.228], [8.699, 3.396, 16.678], [7.329, 2.875, 12.735], [10.419, 10.656, 20.954], [5.31, 8.978, 16.745], [8.647, 2.658, 18.976], [6.907, 1.482, 19.317], [6.844, 1.729, 17.249], [3.327, 1.01, 15.464], [2.948, 2.435, 14.041]]}, "run_times": ["melt and quench of 2 cells with the learned potential PET-MAD, 64 runs (164 atoms): 3,184 to 4,962 s each on 4 vCPUs (AMD EPYC, Intel Xeon).", "r²SCAN relaxation, 128 runs (164 atoms): 120 to 1,260 s each on 16 vCPUs (AMD EPYC, Intel Xeon).", "HSE06 single point, 4 runs (164 atoms): 461 to 1,024 s each on 16 vCPUs (AMD EPYC, Intel Xeon)."]}